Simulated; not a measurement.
{"formula": "Cs2MnTe3", "space_group": "Cmcm", "property": "band gap", "method": {"name": "HSE06, without phonons or spin–orbit coupling", "program": "dft", "known_error": "In our tests HSE06 left no gap in two magnets that are measured to have one of about 1 eV or more."}, "notes": ["The calculation keeps the crystal's symmetry, so it could miss a gap that needs orbitals or charges to order, or atoms to pair.", "The remaining notes are on the crystal's structure and ground state.", "r²SCAN+rVV10 can give a metal moments that are too large, or that the real one lacks, and can choose the wrong order."], "values": {"band_gap_eV": 0.0}, "structure": {"cell": {"a": 14.456, "b": 10.745, "c": 6.306}, "sites": [["Cs", "8g", 0.1453, 0.1624, 0.25], ["Mn", "4c", 0, 0.6075, 0.25], ["Te", "4c", 0, 0.8509, 0.25], ["Te", "8e", 0.3627, 0, 0]], "relaxed_in": "r²SCAN+rVV10", "starting_structure": "a calculated one from the Alexandria database"}, "ground_state": {"method": "r²SCAN+rVV10", "program": "dft", "energy_above_hull_meV_per_atom": 85, "band_gap_eV": 0.0, "band_gap_with_spin_orbit_eV": 0.0, "magnetic_order": "antiferromagnetic"}, "run_times": {"this_property": ["HSE06 single point with band energies, 2 runs (24 atoms, 8 k-points, bands at 6 k-points, spin-polarised): 1.9 to 2.4 min each on 32 vCPUs (Intel Xeon).", "PBEsol+U single point, 2 runs (24 atoms, 4 k-points, spin-polarised): 26 to 28 s each on 4 vCPUs (Intel Xeon).", "PBEsol+U search for the lowest filling of the orbitals (24 atoms, 4 k-points, spin-polarised, light settings): 22 s on 4 vCPUs (Intel Xeon).", "Together these used 2.4 vCPU-hours."]}}